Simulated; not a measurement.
{"material": "amorphous Hf₈₃Ta₁₇ oxide", "nominal_atomic_percent": {"Hf": 26.9, "O": 67.59, "Ta": 5.51}, "how_its_cells_were_made": "The learned potential PET-MAD-S 1.6 cooled 6 melts of about 101 atoms (starting temperature 4100 to 4500 K) at 91 to 99 K/ps, with its pressure corrected to DFT's, to 45% of their starting temperature, and then to 300 K in a few ps. VASP, in r²SCAN+rVV10 without spin, then relaxed each glass's atoms and volume at 0 K. Springs kept the hot anions from pairing. So fast a quench leaves more disorder than a real glass has, and the composition may really crystallise or unmix.", "cell": "Number 6 of 6. One cell's values scatter about the glass's.", "atoms_in_the_cell": {"Hf": 27, "O": 69, "Ta": 6}, "structure": {"method": "A learned potential's quench, last relaxed in r²SCAN+rVV10 by our DFT code.", "cubic_cell_side_angstrom": 10.749, "positions_angstrom": {"Hf": [[3.54, 1.81, 9.76], [4.11, 2.17, 4.52], [1.06, 8.08, 5.29], [10.72, 0.53, 8.9], [7.1, 0.66, 9.45], [3.59, 9.18, 3.44], [0.47, 0.51, 4.55], [3.88, 5.6, 9.43], [2.51, 4.97, 4.65], [5.08, 3.24, 7.48], [3.72, 3.88, 1.61], [8.72, 9.63, 3.6], [10.6, 8.03, 9.28], [8.86, 2.86, 7.22], [5.43, 8.6, 1.06], [2.94, 8.85, 9.79], [2.14, 6.73, 1.56], [0.44, 4.07, 9.75], [4.15, 7.34, 6.86], [9.5, 1.52, 1.15], [7.19, 5.79, 7.1], [3.18, 10.47, 6.43], [7.82, 8.95, 7.35], [7.22, 0.98, 5.2], [10.73, 4.02, 2.8], [7.66, 3.91, 3.66], [1.74, 2.64, 7.01]], "O": [[3.35, 8.49, 1.38], [9.57, 3.24, 9.03], [8.99, 2.75, 2.72], [7.03, 0.02, 3.31], [4.66, 7.54, 10.24], [3.48, 3.67, 8.77], [4.83, 2.13, 0.88], [6.92, 7.2, 1.0], [6.35, 10.28, 0.39], [3.25, 8.59, 5.46], [2.0, 4.72, 2.62], [4.72, 10.34, 2.18], [0.82, 3.86, 4.75], [6.07, 2.23, 3.47], [8.04, 2.83, 5.3], [2.22, 1.47, 5.32], [5.51, 1.91, 6.02], [10.65, 3.45, 0.82], [7.67, 9.7, 5.54], [7.43, 1.76, 0.76], [6.97, 3.78, 7.61], [6.43, 4.89, 2.31], [6.16, 7.61, 6.84], [10.66, 1.63, 6.95], [2.43, 5.2, 0.05], [1.27, 10.05, 6.09], [0.54, 0.7, 0.31], [2.42, 2.64, 0.52], [2.1, 7.51, 3.49], [2.0, 10.4, 3.0], [9.33, 10.53, 1.99], [9.29, 0.7, 4.69], [9.06, 0.83, 9.94], [6.72, 5.42, 4.9], [1.91, 6.23, 6.07], [1.35, 2.18, 9.03], [7.79, 1.12, 7.41], [10.35, 6.71, 5.22], [5.49, 1.88, 9.03], [8.45, 7.77, 3.01], [9.51, 9.6, 8.36], [5.08, 4.57, 0.05], [9.13, 5.18, 3.24], [10.65, 9.32, 4.15], [3.08, 0.05, 10.69], [0.17, 6.18, 1.82], [2.92, 7.03, 8.47], [8.71, 7.13, 7.53], [4.21, 6.27, 5.02], [5.37, 7.95, 3.16], [10.61, 5.96, 9.09], [9.07, 4.84, 6.68], [4.09, 6.0, 2.02], [8.53, 5.12, 0.61], [9.45, 7.87, 0.22], [4.92, 5.42, 7.54], [3.41, 3.58, 5.99], [0.5, 7.78, 7.33], [4.3, 4.15, 3.67], [1.45, 7.76, 10.62], [0.55, 1.75, 2.73], [3.85, 9.27, 7.91], [0.91, 4.35, 7.56], [6.9, 5.93, 9.18], [4.27, 0.03, 4.73], [1.22, 9.71, 9.04], [3.17, 2.08, 2.76], [6.64, 9.71, 8.67], [3.28, 1.32, 7.71]], "Ta": [[10.66, 5.96, 6.94], [1.96, 0.98, 1.58], [6.76, 5.52, 0.19], [5.37, 6.04, 3.56], [6.05, 1.0, 1.84], [9.12, 6.72, 1.63]]}}, "density": {"method": "The volume that VASP's r²SCAN+rVV10 gave after the learned potential's quench.", "known_error": "It was 4% from the measured density (root mean square) in 45 oxide glasses and dense films.", "g_per_cm3": 9.37}, "thermal_conductivity": {"method": "Calculated by the harmonic theory of Allen and Feldman, in r²SCAN+rVV10 without spin, by our plane-wave PAW DFT code. That relaxed the cell's atoms again at its volume, to 0.003 eV/Å, and found its force constants by perturbation theory, at 500 eV and Γ. They were interpolated to 4×4×4 wavevectors, with the long-ranged forces of the Born charges. A mode's diffusivity sums its couplings to the others by the heat flux, and we gave that sum's delta function a Gaussian's standard deviation of 1.1 meV, which is four spacings of the lower half of the modes. The modes have Bose–Einstein statistics, and the structure is frozen at every temperature. Anharmonicity, the long free paths of sound waves, any electrons' heat and a film's interfaces are left out.", "known_error": "It usually reads low, and it failed its check on films. For about 55 bulk oxide glasses at room temperature, it gave a median 0.8 of the measured value, and 0.65 to 1.1 for eight in ten. About a quarter of those were measured as diffusivities, which we multiplied by our own heat capacities. For 19 oxide and nitride films the median was 0.8 too, but that range was 0.5 to 1.6, and it predicted the changes between one laboratory's films no better than assuming none. In–Zn and In–Ga–Zn oxides read 0.45 to 0.75, and no oxide of Hf or Zr could be checked. Other temperatures are nearly unchecked, and the cold values can be much lower still, as Si₃N₄'s was at 100 K.", "at_300_k_w_per_m_k": 0.837, "along_x_y_and_z_at_300_k_w_per_m_k": [0.796, 0.849, 0.865], "by_temperature_w_per_m_k": {"100 K": 0.4, "150 K": 0.556, "200 K": 0.679, "250 K": 0.77, "300 K": 0.837, "400 K": 0.921, "500 K": 0.969, "600 K": 0.998}}, "dielectric_response": {"method": "Perturbation theory in r²SCAN+rVV10 by our DFT code, on a shifted 2×2×2 mesh, with the ions' part from the harmonic modes at Γ. One soft mode can dominate that part in a cell.", "known_error": "These weren't themselves checked against measurements. In 356 oxide cells both constants were a median 2% above those of a method in VASP, whose static constant erred by about 25% against measured oxides. That one was 1.6 to 1.8 times too high for five of nine films with much La or Zr, and only 0.4 to 0.6 of the four highest measured constants, those of Nb₂O₅, SrTa₂O₆, LaLuO₃ and a bismuth borate.", "electronic_dielectric_constant": 4.5, "static_dielectric_constant": 23.8, "mean_born_charges_e": {"Hf": 5.1, "O": -2.51, "Ta": 5.87}}, "run_times": ["r²SCAN+rVV10 relaxation, perturbation theory with a field and Allen–Feldman sums in our DFT code (102 atoms): 889 s on 16 vCPUs (AMD EPYC)."]}